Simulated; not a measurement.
{"formula": "Ca2In", "space_group": "Pnma", "property": "phonon-limited electrical resistivity", "method": {"name": "Harmonic phonons and their coupling to the electrons by linear response in r²SCAN, without spin–orbit coupling, and then the Boltzmann equation, whose result our own script scales to the converged plasma energy", "program": "dft", "known_error": "In our tests it gave 0.35 to 1.6 times the measured resistivities of 37 compounds, and typically 0.85 times."}, "notes": ["The mesh of phonons stands for a supercell 12 Å wide. The electrons' smearing of 0.4 eV, with which the phonons were calculated, can hide a weak charge-density wave. For the sums over the Fermi surface, the phonons and their coupling were interpolated onto a much denser mesh.", "The resistivity that is given without an axis is the inverse of the conductivity's mean over directions, the mean free path is a mean too, and the plasma energy a root mean square.", "In our tests on 20 superconductors, λ in r²SCAN was typically 1.5 times the value inferred from experiment."], "caution": "Some of these results are doubtful; see the notes after them.", "values": {"resistivity_300K_microohm_cm": 110, "resistivity_by_axis_300K_microohm_cm": {"a": 84, "b": 110, "c": 170}, "resistivity_rise_300K_percent_per_K": 0.34, "resistivity_77K_microohm_cm": 23, "resistivity_of_8nm_wire_along_best_of_three_axes_300K_microohm_cm": 130, "current_weighted_mean_free_path_300K_nm": 4.4, "drude_lifetime_300K_fs": 13, "electronic_thermal_conductivity_by_wiedemann_franz_300K_W_per_m_K": 6.6, "plasma_energy_eV": 1.9, "plasma_energy_by_axis_eV": {"a": 2.1, "b": 1.9, "c": 1.5}, "root_mean_square_fermi_speed_1e6_m_per_s": 0.27, "states_of_both_spins_at_fermi_level_per_eV_per_atom": 0.57, "electron_phonon_coupling_lambda": 0.32, "transport_electron_phonon_coupling": 0.33, "phonon_energy_below_which_half_of_the_transport_coupling_lies_meV": 7.9, "phonon_energy_below_which_half_of_the_resistivity_at_77K_lies_meV": 7.0}, "structure": {"cell": {"a": 7.24, "b": 5.368, "c": 9.917}, "sites": [["Ca", "4c", 0.0331, 0.25, 0.2008], ["Ca", "4c", 0.1738, 0.25, 0.5665], ["In", "4c", 0.2264, 0.25, 0.8888]], "relaxed_in": "r²SCAN", "starting_structure": "a measured one from the Crystallography Open Database"}, "ground_state": {"method": "r²SCAN", "program": "dft", "energy_above_hull_meV_per_atom": 0, "magnetic_order": "none"}, "notes_on_the_results": {"notes": ["The density of states is averaged over much less than 0.1 eV, and a mean over that range differs from it.", "In μΩ cm, the resistivity is 1207 times the transport coupling, λ_tr, over the square of the plasma energy in eV, times 0.98 for how fully 300 K excites the phonons, and times 0.99 for the rest: the current favours the states that scatter least, and the bands change within kT of the Fermi level. The rise with temperature and the value at 77 K are by Ziman's formula, which at 77 K lay 10 to 80% above the full Boltzmann equation in our tests.", "The wire is a square one along a, the best of three directions at right angles, whose walls scatter every electron diffusely. Wires in other directions may differ: in our two tests on cubic metals, they gave up to 7% more in NiAl, and about twice as much in ReO₃.", "The mean free path isn't scaled to the converged plasma energy, and its convergence with the mesh for the Fermi surface wasn't checked. With an eighth of the points on the mesh for the Fermi surface, the resistivity comes out 3% higher, and changes by up to 5% along single directions, and the wire's differs by 11%. The full mesh's density of states is within 3% of the converged one. The phonons' own mesh wasn't refined. At q = (0, 0, 0.5), q = (0, 0.5, 0.5), q = (0.5, 0, 0), q = (0.5, 0, 0.5), q = (0.5, 0.5, 0) and q = (0.5, 0.5, 0.5) in the reciprocal axes of the cell that is given, where a distortion would double the primitive cell, the phonons are merely interpolated, so an instability there could be missed.", "The remaining notes are on the crystal's structure and ground state.", "Learned potentials relaxed some other structures of this formula and put them higher, and DFT didn't calculate them, so one may still be lower."]}, "run_times": {"this_property": ["r²SCAN single point (12 atoms, 36 k-points): 17 s on 4 vCPUs (AMD EPYC).", "r²SCAN single point (12 atoms, 240 k-points): 15 s on 16 vCPUs (AMD EPYC).", "r²SCAN relaxation (12 atoms, 96 k-points, 3 steps): 10 s on 16 vCPUs (AMD EPYC).", "r²SCAN DFPT electron–phonon coupling with its ground state, Boltzmann resistivity and Eliashberg equations (12 atoms, 108 k-points, 4-point q-mesh, 2,048-point fine k- and q-mesh): 44 min on 60 vCPUs (Intel Xeon).", "Together these used 44 vCPU-hours."]}}